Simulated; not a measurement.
{"material": "amorphous SiO₂/largely crystalline HfO₂ with an oxide layer of V, at 10.9×10¹⁴ cations/cm²", "family": "thinner and thicker dipole layers between amorphous silica and largely crystalline hafnia", "design": {"dopant": "V", "codopant": null, "share": 50, "cations": 12}, "added_cations_1e14_per_cm2": {"V": 10.88}, "method": "Learned potentials made this structure. NEP89 quenched the two films, and PET-MAD relaxed them, and then, with every mass set to 25 u, melted the middle of the stack at 5000 K, held it at 3200 K for 4.5 ps, cooled it to 1400 K in 9 ps and then to 100 K, and relaxed it. r²SCAN at 500 eV (PAW, Γ point, dipole correction) then relaxed it for up to 12 steps, towards 0.12 eV/Å. Atoms tagged 0 stayed where the potentials put them, and those tagged 2 moved as one body. The undoped stacks' and crystalline oxides' values were calculated beforehand in the DFT code, with the same PAW files. A threshold shift is the vacuum step of a blank, which is the same stack with a layer of HfO₂, less this stack's. Each film's order is measured by the strongest Bragg peak of its outermost 12 cations, which is 1 in a perfect crystal. With only that many atoms, even a glass has a sizeable peak by chance. They are mostly atoms that are held during the melt, so either film can be less ordered nearer the layer. A cell counts only if a chain of bonds to oxygen joins the silica to the hafnia. By our own rule, a bond is within 1.25 times the sum of two covalent radii, or 3.1 Å for Ag, Cd, Hg, Tl, Pb, Bi and Po. This test wasn't applied to the blank's cells, or to those of the check against measurements. The blank's layer has as many cations as this one. What HSE06 adds to the blank is taken from a blank with eight.", "check_against_measurements": "At this dose the method failed its check. With La, Al and Y, mean shifts from the blank were 0.37 V off, where predicting no shift gives 0.29, though the three came out in the measured order. From the stack with no layer, which wasn't the check's zero, they were 0.20 V off. The measured values were interpolated or scaled from other doses, and the other elements and quantities are unchecked at this one. No measured shift was compared for V.", "limits": "There is no silicon channel, gate metal or fixed charge, and the layer was put at the interface by hand. The potentials have no explicit long-range electrostatics. PET-MAD's energies favour large dipoles more than r²SCAN's do, so it probably exaggerates differences between layers. The slab's free faces can set its gap. The melt's height is fixed by an assumed volume for each oxide, which the added thickness mostly repeats.", "zero_of_the_shifts": "The blank only adds HfO₂ to HfO₂, which should shift nothing, yet its vacuum step lies 0.41 ± 0.05 V from that of the stack with no layer, for an unknown cause. So the zero of these shifts is unsure by about that much, and those from the blank were mostly more negative than the measured ones.", "threshold_shift_of_all_cells_V": {"mean": -0.652, "standard_error": 0.079, "cells": 111, "mean_from_the_stack_with_no_layer": -0.259}, "r2SCAN": {"vacuum_step_hafnia_less_silica_eV": -1.063, "slab_gap_eV": 1.705, "highest_filled_state_shares": {"O": 0.95, "Si": 0.0, "Hf": 0.05, "V": 0.0}, "lowest_empty_state_shares": {"O": 0.24, "Si": 0.0, "Hf": 0.03, "V": 0.74}, "threshold_shift_V": -0.336, "largest_force_left_eV_per_angstrom": 0.106, "dopants": {"V": {"effective_coordination_number": 3.79, "oxygen_bond_angstrom": 1.716, "share_of_its_oxygens_on_Si": 0.14, "share_of_its_oxygens_on_Hf": 0.6}}, "strongest_Bragg_peak_of_the_outermost": {"Hf": 1.0, "Si": 0.68}, "fewest_bonds_to_cut_to_part_the_films": 4, "Si_O_Si_bridges": 45, "oxygens_on_one_Si": 6, "O_O_bonds": 0}, "structure_from_the_learned_potentials": {"cell_angstrom": [10.5, 10.5, 32.0], "elements": "O Si O O O Si Si Si Si O O Si O O Si O O Si O O O Si O O O O O Si Si Si O O O O O Si O Si O Si O O O Si Si O O O Si Si O O Si O Si O O O O O O Si O O Si O O O O O O Si Hf O O Hf O Hf O Hf O O Hf O Hf O O O O O Hf Hf Hf O O Hf O O O Hf O Hf O Hf O O O O Hf Hf Hf Hf O Hf O O O Hf O O O O O Hf O Hf O O O O Hf O O O O Hf O O O O O Hf O O V O O O O V V O O O O O O V O O V O V O O O O O V V O O O O V O O O O O O O V V O V", "tags": "000101101000011110101101111000110100010111000001100111101000011001010111222211211122221111112221221122221111221112222112212122111112211121222211111111111111111111111111111111111111111111", "positions_angstrom": [[9.705, 2.914, 5.434], [5.353, 4.503, 6.844], [2.316, 9.972, 5.958], [5.826, 3.844, 10.775], [0.91, 6.389, 7.774], [7.664, 4.795, 13.385], [6.096, 0.188, 11.602], [0.956, 6.766, 6.175], [2.115, 7.218, 11.742], [6.154, 0.969, 8.04], [7.594, 1.298, 5.872], [10.492, 2.656, 8.584], [0.578, 3.699, 7.488], [8.143, 8.466, 10.268], [4.685, 2.701, 10.987], [1.608, 7.273, 10.185], [1.974, 10.291, 10.582], [9.18, 1.547, 6.21], [5.426, 10.132, 10.228], [6.654, 5.392, 6.465], [0.718, 4.484, 11.672], [2.328, 9.968, 12.138], [1.204, 1.643, 8.962], [1.059, 9.826, 13.162], [9.517, 9.698, 19.072], [5.526, 1.684, 11.931], [8.61, 4.413, 12.132], [7.882, 5.614, 7.47], [3.874, 9.891, 6.495], [2.011, 6.292, 8.96], [0.788, 7.268, 12.682], [6.629, 6.25, 10.21], [5.508, 2.968, 6.327], [2.919, 5.831, 11.885], [10.183, 0.298, 5.861], [0.75, 9.684, 6.424], [4.953, 0.424, 5.792], [8.046, 6.964, 9.766], [9.308, 1.839, 7.809], [2.278, 4.519, 11.184], [9.969, 10.397, 10.228], [3.281, 3.304, 11.55], [0.666, 5.363, 5.352], [6.073, 1.426, 6.474], [3.725, 6.947, 6.657], [9.153, 5.271, 6.626], [5.13, 4.514, 8.466], [2.216, 4.795, 9.57], [9.742, 4.6, 10.967], [10.303, 4.247, 6.167], [4.221, 5.457, 6.2], [9.83, 3.403, 9.868], [0.878, 0.091, 9.428], [9.252, 8.995, 12.497], [6.292, 4.784, 9.573], [3.804, 10.355, 8.059], [4.68, 3.161, 20.98], [2.442, 7.147, 5.721], [4.506, 8.368, 6.42], [0.769, 9.697, 8.057], [0.193, 8.203, 5.958], [8.818, 9.67, 11.094], [7.689, 0.273, 11.412], [7.91, 7.113, 8.121], [4.909, 0.551, 9.009], [3.032, 8.499, 12.067], [7.689, 4.542, 8.692], [4.301, 1.916, 9.63], [3.37, 6.848, 8.254], [3.3, 0.582, 12.762], [9.328, 6.046, 10.281], [0.052, 8.559, 13.337], [0.915, 6.508, 26.21], [0.907, 2.506, 24.642], [0.915, 5.031, 24.826], [4.413, 1.254, 26.222], [6.135, 1.246, 19.011], [2.695, 10.188, 21.232], [2.665, 5.357, 26.642], [1.016, 2.293, 22.427], [4.754, 1.982, 14.693], [6.76, 6.28, 19.596], [6.163, 3.917, 25.116], [6.165, 0.106, 26.648], [0.912, 1.251, 26.222], [7.911, 10.284, 24.828], [7.841, 0.652, 21.049], [9.828, 8.891, 22.944], [7.73, 3.35, 20.686], [0.846, 6.555, 18.071], [6.237, 9.953, 21.281], [4.446, 7.485, 22.59], [7.914, 6.507, 26.212], [4.41, 7.754, 24.634], [0.913, 10.286, 24.82], [6.184, 4.861, 20.968], [2.662, 2.548, 26.596], [7.908, 2.507, 24.636], [2.48, 4.588, 18.834], [9.526, 9.948, 21.232], [6.166, 7.797, 26.59], [7.913, 1.255, 26.22], [4.414, 10.282, 24.833], [2.663, 3.915, 25.12], [6.237, 3.537, 22.918], [7.277, 3.412, 14.168], [2.645, 8.935, 22.963], [5.872, 8.915, 22.919], [6.163, 9.169, 25.118], [9.662, 9.172, 25.106], [1.471, 2.67, 19.081], [7.651, 2.606, 18.614], [2.689, 1.12, 22.783], [4.414, 6.502, 26.217], [2.657, 7.8, 26.587], [9.656, 2.551, 26.598], [7.909, 7.757, 24.627], [0.961, 7.774, 22.511], [6.083, 7.566, 15.254], [9.664, 5.362, 26.64], [4.413, 5.031, 24.827], [6.507, 2.584, 16.696], [9.664, 7.802, 26.577], [4.574, 2.058, 22.644], [4.41, 2.503, 24.637], [2.662, 9.168, 25.112], [1.642, 6.516, 20.643], [2.695, 3.726, 22.92], [4.525, 0.67, 20.963], [0.931, 9.139, 20.993], [7.656, 7.901, 19.044], [9.665, 0.107, 26.638], [6.164, 5.355, 26.64], [9.591, 3.603, 22.818], [4.696, 9.25, 17.269], [7.883, 2.195, 22.452], [2.659, 0.105, 26.641], [4.084, 8.543, 20.879], [7.913, 5.034, 24.825], [0.916, 7.756, 24.623], [6.16, 2.548, 26.591], [9.662, 3.919, 25.121], [6.231, 0.99, 22.845], [5.726, 6.116, 22.415], [6.059, 9.115, 16.162], [3.915, 5.424, 20.942], [3.832, 9.711, 14.898], [6.297, 10.467, 15.26], [1.112, 3.824, 20.978], [4.872, 2.332, 19.414], [4.192, 8.769, 18.886], [1.476, 1.301, 20.617], [9.844, 1.131, 22.441], [7.328, 8.934, 17.22], [8.822, 6.846, 17.302], [5.261, 4.709, 15.553], [8.309, 4.321, 17.729], [2.496, 5.107, 21.704], [10.478, 5.534, 15.895], [5.972, 9.0, 19.41], [5.926, 3.104, 15.282], [3.596, 7.172, 18.521], [5.315, 6.177, 14.507], [9.624, 1.996, 19.41], [10.066, 8.115, 14.835], [2.601, 6.334, 22.932], [8.028, 5.623, 21.846], [10.442, 6.012, 22.398], [9.462, 4.957, 21.567], [9.842, 0.714, 18.261], [8.355, 5.861, 14.435], [7.994, 8.622, 20.888], [3.834, 6.572, 14.196], [9.628, 5.392, 19.738], [2.163, 6.216, 18.985], [2.958, 9.838, 19.101], [0.302, 3.866, 17.873], [5.792, 3.719, 18.929], [8.558, 1.185, 17.299], [0.92, 1.126, 17.772], [5.643, 9.808, 12.876], [6.241, 5.565, 13.089], [9.377, 6.663, 15.624], [9.757, 5.155, 18.027], [3.397, 2.149, 18.608], [4.587, 0.262, 13.998]]}, "structure_after_r2SCAN": {"cell_angstrom": [10.5, 10.5, 32.0], "elements": "O Si O O O Si Si Si Si O O Si O O Si O O Si O O O Si O O O O O Si Si Si O O O O O Si O Si O Si O O O Si Si O O O Si Si O O Si O Si O O O O O O Si O O Si O O O O O O Si Hf O O Hf O Hf O Hf O O Hf O Hf O O O O O Hf Hf Hf O O Hf O O O Hf O Hf O Hf O O O O Hf Hf Hf Hf O Hf O O O Hf O O O O O Hf O Hf O O O O Hf O O O O Hf O O O O O Hf O O V O O O O V V O O O O O O V O O V O V O O O O O V V O O O O V O O O O O O O V V O V", "tags": "000101101000011110101101111000110100010111000001100111101000011001010111222211211122221111112221221122221111221112222112212122111112211121222211111111111111111111111111111111111111111111", "positions_angstrom": [[9.705, 2.914, 5.434], [5.353, 4.503, 6.844], [2.316, 9.972, 5.958], [5.847, 3.839, 10.777], [0.91, 6.389, 7.774], [7.868, 4.711, 13.462], [6.133, 0.179, 11.578], [0.956, 6.766, 6.175], [2.155, 7.235, 11.732], [6.154, 0.969, 8.04], [7.594, 1.298, 5.872], [10.492, 2.656, 8.584], [0.578, 3.699, 7.488], [8.175, 8.454, 10.287], [4.712, 2.695, 10.992], [1.632, 7.282, 10.184], [2.033, 10.33, 10.594], [9.18, 1.547, 6.21], [5.43, 10.125, 10.22], [6.654, 5.392, 6.465], [0.765, 4.497, 11.666], [2.401, 9.985, 12.15], [1.204, 1.643, 8.962], [1.116, 9.853, 13.153], [10.275, 9.651, 19.013], [5.552, 1.666, 11.928], [8.699, 4.384, 12.129], [7.882, 5.614, 7.47], [3.874, 9.891, 6.495], [2.011, 6.292, 8.96], [0.823, 7.299, 12.66], [6.647, 6.247, 10.214], [5.508, 2.968, 6.327], [2.958, 5.85, 11.904], [10.183, 0.298, 5.861], [0.75, 9.684, 6.424], [4.953, 0.424, 5.792], [8.063, 6.96, 9.765], [9.308, 1.839, 7.809], [2.326, 4.535, 11.196], [10.018, 10.375, 10.241], [3.318, 3.314, 11.561], [0.666, 5.363, 5.352], [6.073, 1.426, 6.474], [3.725, 6.947, 6.657], [9.153, 5.271, 6.626], [5.13, 4.514, 8.466], [2.249, 4.807, 9.581], [9.795, 4.608, 10.954], [10.303, 4.247, 6.167], [4.221, 5.457, 6.2], [9.852, 3.405, 9.867], [0.917, 0.088, 9.434], [9.284, 9.03, 12.51], [6.295, 4.786, 9.573], [3.804, 10.355, 8.059], [5.461, 2.996, 20.985], [2.442, 7.147, 5.721], [4.506, 8.368, 6.42], [0.769, 9.697, 8.057], [0.193, 8.203, 5.958], [8.848, 9.672, 11.092], [7.721, 0.289, 11.368], [7.91, 7.113, 8.121], [4.909, 0.551, 9.009], [3.079, 8.506, 12.065], [7.689, 4.542, 8.692], [4.308, 1.912, 9.641], [3.37, 6.848, 8.254], [3.4, 0.538, 12.841], [9.352, 6.043, 10.272], [0.103, 8.596, 13.318], [1.629, 6.385, 26.19], [1.62, 2.382, 24.622], [1.628, 4.908, 24.806], [5.127, 1.131, 26.202], [6.841, 1.119, 19.043], [3.363, 10.096, 21.214], [3.378, 5.234, 26.622], [1.707, 2.184, 22.405], [5.027, 1.828, 14.805], [7.388, 6.149, 19.545], [6.876, 3.794, 25.096], [6.879, -0.018, 26.628], [1.625, 1.128, 26.202], [8.625, 10.161, 24.808], [8.576, 0.554, 21.029], [10.516, 8.758, 22.902], [8.44, 3.222, 20.647], [1.403, 6.425, 17.982], [6.979, 9.866, 21.224], [5.13, 7.436, 22.57], [8.627, 6.384, 26.192], [5.123, 7.631, 24.614], [1.627, 10.163, 24.8], [6.879, 4.717, 20.912], [3.375, 2.424, 26.576], [8.622, 2.384, 24.616], [3.078, 4.486, 18.684], [10.245, 9.834, 21.194], [6.879, 7.674, 26.57], [8.626, 1.132, 26.2], [5.128, 10.159, 24.813], [3.377, 3.792, 25.1], [6.96, 3.413, 22.909], [7.488, 3.283, 14.161], [3.339, 8.838, 22.948], [6.596, 8.802, 22.848], [6.876, 9.046, 25.098], [10.376, 9.048, 25.086], [2.114, 2.58, 19.018], [8.327, 2.501, 18.562], [3.378, 1.018, 22.763], [5.127, 6.378, 26.197], [3.37, 7.677, 26.567], [10.369, 2.428, 26.578], [8.622, 7.634, 24.607], [1.663, 7.653, 22.488], [6.375, 7.397, 15.384], [10.378, 5.239, 26.62], [5.126, 4.908, 24.807], [6.99, 2.416, 16.701], [10.377, 7.679, 26.557], [5.287, 1.904, 22.641], [5.123, 2.38, 24.617], [3.375, 9.045, 25.092], [2.268, 6.399, 20.545], [3.369, 3.62, 22.88], [5.215, 0.517, 20.957], [1.63, 9.014, 20.97], [8.233, 7.774, 18.967], [10.378, -0.016, 26.618], [6.877, 5.232, 26.62], [10.287, 3.49, 22.806], [5.273, 9.204, 17.271], [8.591, 2.082, 22.442], [3.372, -0.018, 26.621], [4.652, 8.381, 20.823], [8.626, 4.911, 24.805], [1.629, 7.633, 24.603], [6.874, 2.425, 26.571], [10.375, 3.796, 25.101], [6.953, 0.862, 22.816], [6.258, 5.962, 22.274], [6.581, 9.005, 16.155], [4.445, 5.094, 20.782], [4.019, 9.643, 14.98], [6.639, 10.297, 15.151], [1.741, 3.721, 20.933], [5.568, 2.209, 19.403], [4.771, 8.662, 18.89], [2.156, 1.216, 20.583], [10.565, 1.007, 22.423], [7.924, 8.848, 17.151], [9.365, 6.706, 17.324], [5.57, 4.529, 15.658], [8.929, 4.199, 17.67], [3.102, 4.966, 21.655], [10.995, 5.604, 15.683], [6.564, 8.873, 19.398], [6.241, 2.938, 15.363], [4.17, 7.092, 18.43], [5.551, 6.037, 14.656], [10.326, 1.914, 19.349], [10.162, 8.134, 14.822], [3.319, 6.242, 22.835], [8.697, 5.488, 21.842], [11.156, 5.873, 22.364], [10.14, 4.83, 21.553], [10.532, 0.643, 18.184], [8.639, 5.685, 14.531], [8.691, 8.535, 20.768], [4.072, 6.435, 14.33], [10.262, 5.239, 19.72], [2.752, 6.106, 18.888], [3.566, 9.762, 19.091], [0.925, 3.795, 17.781], [6.457, 3.606, 18.899], [9.208, 1.115, 17.25], [1.608, 1.078, 17.691], [5.728, 9.762, 12.844], [6.448, 5.501, 13.207], [9.744, 6.58, 15.592], [10.374, 5.064, 18.018], [4.068, 2.056, 18.638], [4.729, 0.176, 14.038]]}, "notes_on_the_results": {"note": "This is one small cell. Its step scatters from cell to cell by 0.6 to 1.2 V, depending on the layer, so only the mean of many is a prediction. A state's shares are as the DFT code divides it among the atoms, and another division would give other shares. In 27 of the 111 cells in the mean, cutting 3 bonds or fewer would part the two films. The other 84 have a mean shift of −0.61 ± 0.08 V."}, "run_times": ["melt and quench of 2 cells with the learned potential PET-MAD, 64 runs (186 atoms): 2,496 to 8,073 s each on 4 vCPUs (AMD EPYC, Intel Xeon).", "r²SCAN relaxation, 127 runs (186 atoms): 136 to 1,476 s each on 16 vCPUs (AMD EPYC, Intel Xeon).", "HSE06 single point, 4 runs (186 atoms): 783 to 1,793 s each on 16 vCPUs (AMD EPYC, Intel Xeon)."]}